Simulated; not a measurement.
{"formula": "Rb3Sb", "space_group": "P6_3/mmc", "property": "point defect", "of": {"defect": "Pm on Rb's site", "site": ["Rb", "4f", "1/3", "2/3", 0.5837]}, "method": {"name": "r²SCAN+rVV10 supercell at one k-point, searched from several starting structures in PBEsol, corrected for its size, and set against HSE06's band edges, with the 4f electrons of Pm held in the core, as many as Pm³⁺ has", "program": "VASP 6.6.1, with our DFT code for the band edges and the permittivity, and pydefect 0.10.1 for the correction", "known_error": "This sort of defect wasn't checked systematically, but donors' levels deeper than 0.1 eV were 0.4 eV from measured ones on average, and anion vacancies' 0.6 eV; any level at which the 4f shell of Pm gains or loses an electron is missing, and so is any charge that needs one; formation energies were 0.5 eV off for Schottky and Frenkel pairs, nearly all in halides, and a like calculation of neutral oxygen vacancies was 0.8 eV off."}, "notes": ["Charges from +2 to 0 were calculated, in a supercell of 48 atoms whose images lie 10.9 Å apart. There, at one mean-value k-point, away from Γ, VASP relaxed eleven defect structures with PBEsol, and then, with r²SCAN+rVV10, the best at each charge that the defect held. A relaxation stops, often at its first step in the second functional, once it is predicted to gain under 4 meV more in the first or 8 meV in the second, and that gain is counted. One that runs out of steps may have up to 50 meV left. The size correction (after Kumagai and Oba) uses a static permittivity of 9.8 to 15.9 by axis. Of two sites it is on the one that is lowest at a charge of +2, by 0.25 eV in PBEsol. Its other charges were started only there, and on another site its levels may differ.", "Only the nearest neighbours are listed, so longer bonds may be left out."], "caution": "Some of these results are doubtful; see the notes after them.", "values": {"stable_charges": null, "transition_levels": null, "formation_energy_with_fermi_level_at_valence_band_top_eV": null, "formation_energy_with_fermi_level_in_mid_gap_eV": null}, "structure": {"cell": {"a": 6.306, "c": 11.124}, "sites": [["Rb", "2b", 0, 0, 0.25], ["Rb", "4f", "1/3", "2/3", 0.5837], ["Sb", "2c", "1/3", "2/3", 0.25]], "relaxed_in": "r²SCAN+rVV10", "starting_structure": "a calculated one from the Materials Project"}, "ground_state": {"method": "r²SCAN+rVV10", "program": "our DFT code", "energy_above_hull_meV_per_atom": 0, "magnetic_order": "none"}, "notes_on_the_results": {"notes": ["The band edges are HSE06's, by our DFT code, 0.6 eV apart. Aligned by the mean electrostatic potential, HSE06's valence-band top lies 0.20 eV below r²SCAN+rVV10's, and its conduction-band bottom 0.05 eV above r²SCAN+rVV10's, whose gap is 0.40 eV with the supercell's settings. These values leave out spin–orbit coupling, which narrows the ground state's gap by 0.03 eV. Unless it is said below, a deep level stays put while those edges move, so its depth changes by that edge's shift.", "The defect's levels aren't settled, since at a charge of 0 the whole cell rearranged. Started from the same rearrangement, the perfect supercell gains nothing that matters in PBEsol, so the rearrangement is the defect's own, and reaches too far for this cell.", "The study goes on without counting those runs of the defect, so none of the numbers below is settled. That leaves no calculated state at a charge of 0, though one there may be stable. It may lie far lower, so any formation energy below may be far too high, and any charge beyond those that were calculated is a guess. As the Fermi level rises through the gap, the defect's charge goes from +2 to +1, then 0. (+2/+1) is shallow: no deeper state of its electron was found, and a hydrogen-like model with a calculated band mass of 0.17 free-electron masses binds it by roughly 0.07 eV. (+1/0) isn't settled: at a charge of 0, a state that holds its electron may be missing. It isn't known whether the defect can turn negative.", "At a charge of +2, it has 4 Sb at 3.11 to 3.37 Å and 4 Rb at 3.56 to 4.21 Å, where Rb had 7 Rb at 3.70 to 4.09 Å and 4 Sb at 3.71 to 4.08 Å (of which 3 Rb are now 4.34 Å away), and lies 0.4 Å off the site, and one Sb atom has moved 1.0 Å towards the defect's site.", "Formation energy, not settled: 0.48 eV with the Fermi level in mid-gap (−0.17 eV at the valence-band top and 1.04 eV or less at the conduction-band bottom), under the conditions of growth that favour the defect most, with chemical potentials, counted from the elements at 0 K, of −0.83 eV for Pm and 0.00 eV for Rb, in equilibrium with elemental Rb and solid PmSb (structure by analogy). Where the energy is below zero, the defect would form until it had moved the Fermi level.", "At a charge of 0 at least one starting structure didn't settle, or rearranged the whole cell, and is left out. The 4f electrons of Pm are held in the core, so any band edge, level or trapping that they would bring is left out.", "These further numbers aren't settled. A state at a charge of 0 isn't counted, since the whole cell rearranged. If it is counted, then by r²SCAN+rVV10's own states, at +2, +1 and 0, (+1/0) lies 0.35 eV inside the conduction band, and the uncounted state at a charge of 0 misses being stable by 0.64 eV. A carrier in a wide orbital is counted from its band edge there, and moves with it from r²SCAN to HSE06. The energy of so spread an electron depends on the cell. At its one k-point, the perfect crystal's lowest empty level lies 0.73 eV above the conduction-band bottom.", "Another form of this crystal is 3 meV per atom lower, so this one may be unstable to a distortion that this supercell can't hold.", "The remaining notes are on the crystal's structure and ground state.", "In r²SCAN+rVV10, a gap as narrow as this crystal's is often half the real one, or less."]}, "run_times": {"this_property": ["Our DFT code, r²SCAN single point, 2 runs (8 atoms): 7 s (32 k-points) and 16 s (144 k-points) on 4 vCPUs (AMD EPYC).", "Our DFT code, r²SCAN single point with band energies, 2 runs (8 atoms, 75 k-points): 15 s (bands at 39 k-points) and 23 s (bands at 56 k-points) on 4 vCPUs (AMD EPYC).", "Our DFT code, HSE06 single point with band energies (8 atoms, 75 k-points, bands at 3 k-points): 1.8 min on 16 vCPUs (AMD EPYC).", "Our DFT code, r²SCAN single point with band energies (8 atoms, 75 k-points, bands at 4 k-points): 8 s on 4 vCPUs (AMD EPYC).", "Our DFT code, r²SCAN DFPT Γ-point phonons, permittivity and Born charges with their ground state (8 atoms, 144 k-points, further k-points of its own for the field's response): 70 s on 16 vCPUs (AMD EPYC).", "Our DFT code, r²SCAN DFPT Γ-point phonons with their ground state (8 atoms, 600 k-points): 84 s on 16 vCPUs (AMD EPYC).", "pydefect, finite-size charge corrections, 8 runs: 2 s each on 4 vCPUs (Intel Xeon), summing to 16 s.", "Its runs, timed or not, include those on the perfect crystal, and any on an element, but not those behind its hull of competing phases."]}}